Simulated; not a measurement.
{"formula": "C10H14CdN4O4", "space_group": "P-1", "property": "large polarons", "method": {"name": "r²SCAN+rVV10, by Fröhlich's model and Feynman's solution of it, from the band masses, the Born charges and the vibrations at Γ, with the response to a field in r²SCAN", "program": "dft", "known_error": "In our tests on six simple semiconductors and halides, the electrons' coupling lay within 20% of the value that follows from measurements in five (listed by Devreese, arXiv:cond-mat/0004497) and was half of it in CuCl (whose measured phonon we took from memory), and holes, edges of d or f bands and compounds of Pb, Bi or Po weren't tested."}, "notes": ["Masses are in electron masses, at the polar phonons' energy from each band edge, and α is the Fröhlich coupling. The model leaves out short-range forces, which can trap a carrier whatever its α.", "Here k is in the reciprocal vectors of the cell that is given.", "The remaining notes are on the crystal's structure and ground state.", "The gap in r²SCAN+rVV10 is typically 20 to 30% too narrow, by our tests."], "values": {"electron_frohlich_coupling": null, "electron_polaron_binding_meV": null, "electron_polaron_mass_m_e": null, "hole_frohlich_coupling": 10.4, "hole_polaron_binding_meV": null, "hole_polaron_mass_m_e": null, "mean_longitudinal_polar_phonon_meV": 35}, "structure": {"cell": {"a": 5.13, "b": 7.584, "c": 8.948, "alpha": 67.68, "beta": 89.49, "gamma": 73.84}, "sites": [["Cd", "1a", 0, 0, 0], ["C", "2i", -0.0058, 0.6474, 0.6953], ["C", "2i", 0.0896, 0.7784, 0.7394], ["C", "2i", 0.2041, 0.3964, 0.2026], ["C", "2i", 0.4417, 0.7821, 0.3828], ["C", "2i", 0.4262, 0.1933, 0.7724], ["O", "2i", 0.1981, 0.1615, 0.7783], ["O", "2i", 0.4507, 0.7899, 0.1129], ["N", "2i", 0.041, 0.1883, 0.1397], ["N", "2i", 0.2195, 0.2948, 0.1069], ["H", "2i", 0.058, 0.5924, 0.6022], ["H", "2i", 0.2404, 0.8531, 0.6898], ["H", "2i", 0.2346, 0.7749, 0.3703], ["H", "2i", 0.328, 0.4944, 0.19], ["H", "2i", 0.3488, 0.2807, 0.0192], ["H", "2i", 0.4406, 0.9055, 0.4175], ["H", "2i", 0.4333, 0.354, 0.5199]], "relaxed_in": "r²SCAN+rVV10", "starting_structure": "a measured one from the Crystallography Open Database"}, "ground_state": {"method": "r²SCAN+rVV10", "program": "dft", "energy_above_hull_meV_per_atom": 172, "magnetic_order": "none"}, "notes_on_the_results": {"notes": ["ε∞ is 2.61 and ε₀ is 4.13, and 1/ε∞ − 1/ε₀, as a mean over directions, is 0.141. The longitudinal polar modes that screen most lie between 16 and 176 meV. One mean stands for them only roughly.", "Electrons, at the zone-boundary point k = (0, 0.5, 0): the conductivity mass is 4.4, and α uses ⟨√m⟩² = 6.3. Summed over the polar modes, α is 7.47, and with a mean phonon of 36 meV the length √(ħ/2mω) is 4.1 Å. The polaron is bound by 316 meV, and its mass is 290. With the band's anisotropy, the coupling adds to the polaron's mass, to first order, as α = 10.75 would in a round band. By direction and band, the masses run from about 2.1 to 220 or more, so one mass stands for them only roughly. The polaron's binding and mass are unsure, since so strongly coupled a carrier may well trap itself and hop, which a large polaron's model doesn't describe. Many carriers would lie further from the edge than the band was followed, so the conductivity mass and the polaron's mass are rough. None of these numbers for the electrons counts as a value, since in some directions their band turns back short of the energy at which its mass is fitted, so that the fitted masses jump from one direction to the next, and since in r²SCAN+rVV10 another valley at a point near k = (0.02, 0.47, 0.39), or a flat stretch of the band, lies within 0.05 eV of their edge, and the model leaves that out.", "Holes, at the zone-boundary point k = (0.5, 0.5, 0): the conductivity mass is 4.7, and α uses ⟨√m⟩² = 12. Summed over the polar modes, α is 10.39, and with a mean phonon of 35 meV the length √(ħ/2mω) is 3.0 Å. The polaron is bound by 502 meV, and its mass is 3100. With the band's anisotropy, the coupling adds to the polaron's mass, to first order, as α = 20.45 would in a round band. By direction and band, the masses run from about 1.4 to 210 or more, so one mass stands for them only roughly. The polaron's binding and mass count as no value, since so strongly coupled a carrier may well trap itself and hop, which a large polaron's model doesn't describe. Many carriers would lie further from the edge than the band was followed, so the conductivity mass and the polaron's mass are rough. Another valley at a point near k = (0.2, 0.23, 0.13), 0.14 eV further from the gap, is left out.", "Each band within 0.12 eV of an edge is calculated out to 0.4 Å⁻¹ from it, and interpolated smoothly between the calculated directions. The conductivity mass is from the carriers' mean squared speed in those bands, by Boltzmann's weights. Their kT is set to two fifths of the phonons' energy, so that a parabolic band's current would be carried at that energy.", "For the coupling and the range of masses, a band is taken as a parabola in each direction, which understates α and the polaron's mass where it flattens further out. Where it doesn't reach the phonons' energy, the parabola is fitted where it comes nearest to that, and is rough. In the coupling, a split-off band counts by its Boltzmann factor at 300 K, or is left out if it's over 0.04 eV away and flat in some direction. A polaron's mass is the conductivity mass times the factor that Feynman's whole solution gives for the ellipsoid that best fits its band.", "The remaining notes are on the crystal's structure and ground state.", "Its volume ends 8% smaller than in the measured structure from which it began. The calculation leaves out thermal and zero-point expansion."]}, "run_times": {"this_property": ["r²SCAN+rVV10 finite-difference Γ-point phonons with their ground state (33 atoms, 36 k-points): 14 min on 16 vCPUs (Intel Xeon).", "r²SCAN DFPT permittivity and Born charges with their ground state (33 atoms, 36 k-points, further k-points of its own for the field's response): 13 s on 16 vCPUs (Intel Xeon).", "r²SCAN+rVV10 single point with band energies, 7 runs (33 atoms, 36 k-points): from 7 s (bands at 15 k-points) to 20 s (bands at 189 k-points) on 16 vCPUs (Intel Xeon), summing to 83 s.", "r²SCAN+rVV10 single point with band energies (33 atoms, 36 k-points, bands at 190 k-points): 17 s on 16 vCPUs (Intel Xeon).", "Together these used 4.3 vCPU-hours."]}}